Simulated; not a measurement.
{"formula": "Ba4Ag4Si2Te9", "space_group": "Pbam", "property": "Bader charges", "method": {"name": "r²SCAN+rVV10, with Bader's analysis of the density", "program": "our DFT code", "known_error": "In our tests on over 100 crystals, our DFT code's and VASP's mean charges of an element differed by 0.01 e in the median, and by about 0.3 e at most, in perchlorates, where our DFT code's match a calculation with all the electrons."}, "notes": ["Sites are numbered by element in the order of the structure's list, and are given only where an element's atoms differ by 0.05 e or more.", "A Bader charge is not an oxidation state: in a salt it's usually smaller, and in an alloy it also counts how the atoms share the space.", "Our own script averages the atoms' charges, and gives any maximum of the density on a bond between two like atoms of a non-metal or metalloid to those atoms.", "The values leave out spin–orbit coupling.", "The remaining notes are on the crystal's structure and ground state.", "r²SCAN+rVV10 puts Cu's and Ag's filled d levels too high, so such a compound's gap is typically 0.6 to 1.1 eV too narrow, and can close."], "structure": {"cell": {"a": 8.658, "b": 13.598, "c": 10.249}, "sites": [["Ag", "4e", 0, 0, 0.1386], ["Ag", "4g", 0.2333, 0.1212, 0], ["Ba", "8i", 0.1186, 0.3246, 0.2407], ["Si", "4h", 0.078, 0.07, 0.5], ["Te", "2c", 0, 0.5, 0], ["Te", "4g", 0.0835, 0.8129, 0], ["Te", "4h", 0.0979, 0.785, 0.5], ["Te", "8i", 0.2448, 0.0632, 0.298]], "relaxed_in": "r²SCAN+rVV10", "starting_structure": "a calculated one from the Open Quantum Materials Database"}, "values": {"mean_charges_e": {"Ag": 0.14, "Ba": 1.42, "Si": 0.7, "Te": -0.85}, "charges_of_unlike_sites_e": {"Te1": -0.93, "Te2": -0.89, "Te3": -0.96, "Te4": -0.75}, "mean_basin_volumes_Å3": {"Ag": 20.9, "Ba": 28.7, "Si": 16.0, "Te": 41.3}}, "ground_state": {"method": "r²SCAN+rVV10", "program": "our DFT code", "energy_above_hull_meV_per_atom": 0, "magnetic_order": "none"}, "run_times": {"this_property": ["Our DFT code, r²SCAN+rVV10 single point with Bader charges (38 atoms, 36 k-points): 71 s on 16 vCPUs (AMD EPYC)."]}}